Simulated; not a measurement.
{"formula": "Sc4Rh2CuIn", "space_group": "R-3m", "property": "electric field gradients and quadrupole couplings", "method": {"name": "r²SCAN", "program": "dft", "known_error": "In our tests on 74 crystals, 83 quadrupole couplings of various elements lay typically 10% from the measured ones, and within 25% four times in five, though small ones can be far off."}, "notes": ["The gradients are for atoms at rest. Vzz is the tensor's principal value of largest size. A coupling is the size of eQVzz/h, for the isotope's tabulated quadrupole moment Q (Stone, IAEA, INDC(NDS)-0833, 2021). A site's number counts its element's sites in the structure's order.", "Spin–orbit coupling is left out, which can move the gradients at and beside In. In our tests it moved some heavy elements' by next to nothing, and Bi's in Bi₂Se₃ by over half."], "caution": "Some of these results are doubtful; see the notes after them.", "structure": {"cell": {"a": 4.669, "c": 22.964}, "sites": [["Sc", "6c", 0, 0, 0.118], ["Sc", "6c", 0, 0, 0.3695], ["Rh", "6c", 0, 0, 0.249], ["Cu", "3a", 0, 0, 0], ["In", "3b", 0, 0, 0.5]], "relaxed_in": "r²SCAN", "starting_structure": "a calculated one from the Alexandria database"}, "values": {"sites": {"Sc1": {"Vzz_1e21_V_per_m2": 0.52, "asymmetry": 0.0, "isotope": "45Sc", "quadrupole_coupling_size_MHz": 2.74, "highest_NQR_line_MHz": 0.587}, "Sc2": {"Vzz_1e21_V_per_m2": -0.46, "asymmetry": 0.0, "isotope": "45Sc", "quadrupole_coupling_size_MHz": 2.44, "highest_NQR_line_MHz": 0.522}, "Rh": {"Vzz_1e21_V_per_m2": -0.24, "asymmetry": 0.0}, "Cu": {"Vzz_1e21_V_per_m2": 0.86, "asymmetry": 0.0, "Vzz_axis": "along c (towards a neighbouring Sc)", "isotope": "63Cu", "quadrupole_coupling_size_MHz": 4.56, "highest_NQR_line_MHz": 2.28}, "In": {"Vzz_1e21_V_per_m2": -1.06, "asymmetry": 0.0, "isotope": "115In", "quadrupole_coupling_size_MHz": 19.7, "highest_NQR_line_MHz": 3.29}}}, "ground_state": {"method": "r²SCAN", "program": "dft", "energy_above_hull_meV_per_atom": 85, "magnetic_order": "none"}, "notes_on_the_results": {"notes": ["By Löwdin's projections, Cu's d orbitals hold 9.70 electrons, and dxy + dx²−y² − (dxz + dyz)/2 − dz² is +0.01, with z along the axis of Vzz. These counts move charge from anions to cations, so they compare only between sites with like neighbours, and to about 0.03 electron. A positive imbalance makes Vzz more positive, but uneven p orbitals, which aren't counted, often outweigh it.", "At Sc1, Sc2, Rh and In, a coarser mesh of k-points may change the gradient by up to a quarter, or by 0.04 × 10²¹ V/m² where it is small."]}, "run_times": {"this_property": ["r²SCAN single point with electric field gradients (8 atoms, 2,916 k-points): 17 s on 16 vCPUs (AMD EPYC).", "r²SCAN single point with electric field gradients (8 atoms, 1,372 k-points): 27 s on 4 vCPUs (AMD EPYC).", "r²SCAN single point (8 atoms, 784 k-points): 24 s on 4 vCPUs (AMD EPYC).", "Together these used 7.9 vCPU-minutes."]}}